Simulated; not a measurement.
{"formula": "Y5Rh2Ir", "space_group": "Pbam", "property": "Bader charges", "method": {"name": "r²SCAN, with Bader's analysis of the density", "program": "our DFT code", "known_error": "In our tests on over 100 crystals, our DFT code's and VASP's mean charges of an element differed by 0.01 e in the median, and by about 0.3 e at most, in perchlorates, where our DFT code's match a calculation with all the electrons."}, "notes": ["Sites are numbered by element in the order of the structure's list, and are given only where an element's atoms differ by 0.05 e or more.", "A Bader charge is not an oxidation state: in a salt it's usually smaller, and in an alloy it also counts how the atoms share the space.", "Our own script averages the atoms' charges, and gives any maximum of the density on a bond between two like atoms of a non-metal or metalloid to those atoms.", "Electrons between the atoms, as in an electride, count as an atom's unless the density has a maximum there.", "The values leave out spin–orbit coupling."], "structure": {"cell": {"a": 7.561, "b": 12.198, "c": 4.199}, "sites": [["Y", "2a", 0, 0, 0], ["Y", "4g", 0.1679, 0.2971, 0], ["Y", "4h", 0.1712, 0.596, 0.5], ["Rh", "4h", 0.0258, 0.8277, 0.5], ["Ir", "2c", 0, 0.5, 0]], "relaxed_in": "r²SCAN", "starting_structure": "a calculated one from the Alexandria database"}, "values": {"mean_charges_e": {"Y": 1.5, "Rh": -2.35, "Ir": -2.82}, "charges_of_unlike_sites_e": {"Y1": 1.47, "Y2": 1.56, "Y3": 1.46}, "mean_basin_volumes_Å3": {"Y": 17.2, "Rh": 34.9, "Ir": 37.8}}, "ground_state": {"method": "r²SCAN", "program": "our DFT code", "energy_above_hull_meV_per_atom": 51, "magnetic_order": "none"}, "run_times": {"this_property": ["Our DFT code, r²SCAN single point with Bader charges (16 atoms, 240 k-points): 12 s on 16 vCPUs (AMD EPYC)."]}}